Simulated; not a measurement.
{"material": "amorphous Hf₀.₆Si₀.₄O₁.₂₂N₀.₅₂ on 4H-SiC", "family": "amorphous insulators on GaN and silicon carbide", "design": {"channel": "4H-SiC", "host": "Hf", "guest": "Si", "share": 0.4, "nitrogen": 0.3}, "what": "one cell of amorphous Hf₀.₆Si₀.₄O₁.₂₂N₀.₅₂", "formula": "Hf24N20O50Si16", "method": "Quenched from the melt with the learned potential PET-MAD, which also gave the vibrations, and relaxed with its cell in r²SCAN (our DFT code). The gap with vibrations is from one snapshot, so its difference from the gap at rest is noisy. A gap is at Γ. It passes over one filled level for every 20 anions, and up to as many empty ones that are spread over fewer than ten atoms. The optical permittivity is from r²SCAN in VASP.", "check_against_measurements": {"summary": "Barriers for holes were compared with 18 photoemission values from three groups, mostly of simple oxides on GaN. A change of insulator within one group's values was 0.63 eV off, against 1.03 eV for predicting no change, but among the metal oxides alone it was hardly better than predicting no change. Barriers for electrons failed the same check (1.6 eV off, no better than no change), and oxynitrides, the interface's own dipole and the other properties are unchecked.", "properties": {"barrier for holes": {"bar": "missed, with an error in a change of 0.63 eV, where 0.5 was allowed and predicting no change gives 1.03", "least_change_taken_as_resolved": "0.65 eV"}}, "failed": {"barrier for electrons": "an error in a change of 1.63 eV, against a bar of 0.50 and 1.60 for predicting no change"}}, "known_limit": "Against 12 measured cases on GaN and SiC, ten of this method's conduction edges were within about 0.8 eV, as often high as low. MgO's was about 3 eV too low, and that of an oxide of Al and Ti 1.5 eV too high. So a change in the barrier for electrons between insulators was no better than predicting none.", "caveats": ["By our own rule, a cell is partly crystallised if its cations' strongest Bragg peak is over half a perfect crystal's. Glassy ones have 0.15 to 0.4 of it, and some lie between.", "The hybrid's gaps of these glasses can miss those of real films by about 2 eV either way. Silica's is 9.9 eV against a measured 8.9 (Afanas'ev and Stesmans, 2000), and MgO's barriers on GaN are 2.3 eV for holes and 0.1 for electrons, against a measured 1.2 and 2.8 (Supardan and colleagues, 2019)."], "quench_ps": 13.8, "partly_crystallised": false, "density_g_cm3": 6.564, "optical_permittivity_zz": 3.983, "gap_ev": {"r2scan": 3.989, "hse06": 4.915, "dielectric_dependent_pbe0": 5.685, "dielectric_dependent_pbe0_with_vibrations": 5.371}, "cations": {"Hf": {"anions_around": 6.042, "median_bond_angstrom": 2.118}, "Si": {"anions_around": 4.0, "median_bond_angstrom": 1.683}}, "largest_force_left_ev_angstrom": 0.046, "structure_from_learned_potential": {"lattice_angstrom": [[11.382, 0.0, 0.0], [0.0, 11.382, 0.0], [0.0, 0.0, 11.382]], "sites_fractional": [["O", 0.8669, 0.0941, 0.1313], ["Hf", 0.8154, 0.3973, 0.5252], ["O", 0.9385, 0.3626, 0.73], ["N", 0.0213, 0.0791, 0.5169], ["Hf", 0.3359, 0.2557, 0.4828], ["O", 0.1897, 0.9039, 0.6376], ["Hf", 0.5507, 0.4894, 0.3565], ["N", 0.5106, 0.3316, 0.4468], ["O", 0.4227, 0.292, 0.6528], ["Si", 0.8311, 0.5058, 0.245], ["O", 0.2449, 0.6915, 0.4909], ["Si", 0.7233, 0.6204, 0.5922], ["O", 0.3372, 0.3655, 0.8659], ["Si", 0.1149, 0.1992, 0.9667], ["O", 0.3108, 0.8159, 0.9392], ["O", 0.9068, 0.6381, 0.8691], ["O", 0.5433, 0.7329, 0.5417], ["Si", 0.9773, 0.7232, 0.1963], ["Hf", 0.5256, 0.9453, 0.2141], ["O", 0.9788, 0.2607, 0.9784], ["O", 0.5551, 0.5916, 0.9876], ["Hf", 0.6922, 0.6071, 0.8869], ["Hf", 0.3374, 0.9875, 0.5473], ["O", 0.7789, 0.7301, 0.5106], ["Si", 0.1583, 0.5736, 0.0849], ["O", 0.8244, 0.9384, 0.9269], ["N", 0.1702, 0.5028, 0.7453], ["N", 0.1831, 0.2419, 0.0913], ["Hf", 0.4628, 0.6106, 0.1291], ["Hf", 0.9544, 0.6652, 0.4869], ["O", 0.1214, 0.5003, 0.2124], ["N", 0.9221, 0.8533, 0.1472], ["Si", 0.5158, 0.7779, 0.4093], ["N", 0.3952, 0.8644, 0.4153], ["O", 0.0215, 0.7069, 0.3289], ["Si", 0.693, 0.8886, 0.9693], ["O", 0.751, 0.4493, 0.8924], ["Si", 0.2001, 0.4103, 0.8613], ["N", 0.451, 0.5137, 0.5923], ["Hf", 0.6019, 0.1751, 0.4121], ["O", 0.4955, 0.6582, 0.3292], ["Hf", 0.2944, 0.8461, 0.7742], ["Si", 0.7558, 0.064, 0.6449], ["N", 0.0805, 0.0545, 0.999], ["O", 0.6739, 0.5292, 0.4901], ["O", 0.8389, 0.1787, 0.6556], ["N", 0.8515, 0.5506, 0.6214], ["Si", 0.265, 0.7929, 0.3945], ["Hf", 0.0355, 0.2038, 0.6693], ["O", 0.2949, 0.6193, 0.0808], ["N", 0.6341, 0.6377, 0.7143], ["O", 0.7417, 0.754, 0.9763], ["O", 0.8325, 0.0096, 0.3298], ["Hf", 0.9369, 0.1788, 0.3842], ["O", 0.6449, 0.9422, 0.0907], ["O", 0.1887, 0.9173, 0.4207], ["O", 0.7723, 0.2547, 0.4046], ["N", 0.0419, 0.0319, 0.2821], ["O", 0.3721, 0.6923, 0.7046], ["O", 0.2409, 0.4078, 0.4747], ["N", 0.4274, 0.9446, 0.6956], ["O", 0.2669, 0.1722, 0.3487], ["O", 0.5548, 0.1104, 0.2648], ["Hf", 0.8859, 0.1036, 0.9605], ["O", 0.7544, 0.1895, 0.8974], ["O", 0.0764, 0.542, 0.5327], ["Hf", 0.2604, 0.55, 0.5951], ["Hf", 0.9906, 0.552, 0.7388], ["Hf", 0.766, 0.9004, 0.4504], ["N", 0.6646, 0.3513, 0.6433], ["O", 0.0045, 0.7215, 0.6536], ["O", 0.6958, 0.0543, 0.512], ["O", 0.4482, 0.7928, 0.1427], ["O", 0.4525, 0.109, 0.4937], ["O", 0.8688, 0.6288, 0.1794], ["Hf", 0.7709, 0.3184, 0.7863], ["Si", 0.1081, 0.9969, 0.8663], ["Hf", 0.0099, 0.9028, 0.6666], ["Si", 0.497, 0.6455, 0.6486], ["O", 0.4653, 0.1167, 0.8543], ["N", 0.6223, 0.8635, 0.3491], ["O", 0.5899, 0.9071, 0.8723], ["O", 0.8239, 0.9377, 0.6389], ["N", 0.8988, 0.5002, 0.382], ["N", 0.0688, 0.8528, 0.8446], ["O", 0.4539, 0.4641, 0.2163], ["O", 0.244, 0.1611, 0.6128], ["N", 0.0042, 0.0629, 0.7749], ["Hf", 0.2751, 0.8186, 0.106], ["Hf", 0.9466, 0.7841, 0.9606], ["Hf", 0.3326, 0.2062, 0.7846], ["Si", 0.9151, 0.9854, 0.2086], ["N", 0.0788, 0.7036, 0.0815], ["O", 0.0438, 0.2852, 0.2898], ["O", 0.6425, 0.0685, 0.7252], ["O", 0.6895, 0.4976, 0.2553], ["N", 0.1283, 0.4672, 0.9848], ["O", 0.8772, 0.4022, 0.1606], ["Hf", 0.1995, 0.1076, 0.2046], ["Hf", 0.0405, 0.361, 0.1155], ["N", 0.1511, 0.2588, 0.8299], ["O", 0.2398, 0.7509, 0.2652], ["Hf", 0.0747, 0.4364, 0.3865], ["Si", 0.5259, 0.38, 0.5978], ["Si", 0.5291, 0.0081, 0.7881], ["Si", 0.0561, 0.9705, 0.4211], ["O", 0.3205, 0.9838, 0.1632], ["O", 0.9652, 0.8645, 0.4702], ["O", 0.2443, 0.0262, 0.8304], ["O", 0.9837, 0.3121, 0.5053]]}, "structure_after_r2scan": {"lattice_angstrom": [[11.116, -0.004, 0.01], [-0.004, 11.562, 0.034], [0.01, 0.034, 11.442]], "sites_fractional": [["O", 0.8635, 0.0922, 0.1315], ["Hf", 0.8207, 0.3989, 0.5322], ["O", 0.9344, 0.3637, 0.7151], ["N", 0.02, 0.0793, 0.5144], ["Hf", 0.3292, 0.2549, 0.4859], ["O", 0.1905, 0.907, 0.6347], ["Hf", 0.5437, 0.4868, 0.361], ["N", 0.5088, 0.3293, 0.4499], ["O", 0.4224, 0.2904, 0.6536], ["Si", 0.8278, 0.5107, 0.247], ["O", 0.2355, 0.6918, 0.486], ["Si", 0.72, 0.6221, 0.5902], ["O", 0.3416, 0.3638, 0.8659], ["Si", 0.1159, 0.2, 0.9687], ["O", 0.3164, 0.8125, 0.9369], ["O", 0.905, 0.6427, 0.8677], ["O", 0.546, 0.7249, 0.5403], ["Si", 0.974, 0.7247, 0.197], ["Hf", 0.5272, 0.9447, 0.2161], ["O", 0.9762, 0.26, 0.9813], ["O", 0.5626, 0.5856, 0.9929], ["Hf", 0.6975, 0.6061, 0.8861], ["Hf", 0.3425, 0.9791, 0.5442], ["O", 0.7801, 0.7317, 0.5122], ["Si", 0.1591, 0.5737, 0.084], ["O", 0.8255, 0.9389, 0.9281], ["N", 0.1708, 0.4982, 0.7441], ["N", 0.1857, 0.2422, 0.0917], ["Hf", 0.4686, 0.6087, 0.1342], ["Hf", 0.958, 0.6663, 0.4873], ["O", 0.1236, 0.5, 0.2102], ["N", 0.9255, 0.856, 0.1477], ["Si", 0.52, 0.7722, 0.4083], ["N", 0.3976, 0.8587, 0.4173], ["O", 0.0209, 0.7067, 0.3284], ["Si", 0.6923, 0.8878, 0.9705], ["O", 0.761, 0.4514, 0.8835], ["Si", 0.2019, 0.4095, 0.8617], ["N", 0.4483, 0.5119, 0.5922], ["Hf", 0.6013, 0.1752, 0.4127], ["O", 0.4954, 0.6562, 0.3296], ["Hf", 0.2918, 0.8456, 0.775], ["Si", 0.7563, 0.0633, 0.6441], ["N", 0.082, 0.0567, 0.9985], ["O", 0.6736, 0.528, 0.4908], ["O", 0.8381, 0.1778, 0.6554], ["N", 0.8516, 0.5548, 0.62], ["Si", 0.2618, 0.793, 0.3927], ["Hf", 0.0385, 0.2015, 0.6663], ["O", 0.2978, 0.6225, 0.0824], ["N", 0.632, 0.6362, 0.7164], ["O", 0.7402, 0.7551, 0.9756], ["O", 0.831, 0.0086, 0.3298], ["Hf", 0.937, 0.1814, 0.3832], ["O", 0.6473, 0.9428, 0.0915], ["O", 0.1908, 0.9191, 0.4194], ["O", 0.7716, 0.2561, 0.4076], ["N", 0.0443, 0.0344, 0.2808], ["O", 0.365, 0.6913, 0.6991], ["O", 0.2444, 0.4104, 0.4707], ["N", 0.43, 0.9405, 0.6947], ["O", 0.2647, 0.1735, 0.3486], ["O", 0.5544, 0.1063, 0.2686], ["Hf", 0.8825, 0.1034, 0.962], ["O", 0.7504, 0.189, 0.899], ["O", 0.0742, 0.5371, 0.5332], ["Hf", 0.2562, 0.5505, 0.5932], ["Hf", 0.9883, 0.5537, 0.7388], ["Hf", 0.7681, 0.9013, 0.4526], ["N", 0.6657, 0.3531, 0.6448], ["O", 0.0117, 0.7205, 0.6545], ["O", 0.6946, 0.0542, 0.5124], ["O", 0.4554, 0.7903, 0.143], ["O", 0.4477, 0.1092, 0.4964], ["O", 0.858, 0.6366, 0.1862], ["Hf", 0.7701, 0.3153, 0.787], ["Si", 0.1084, 0.9988, 0.8667], ["Hf", 0.0099, 0.9016, 0.6679], ["Si", 0.4941, 0.6423, 0.6489], ["O", 0.4645, 0.1143, 0.8546], ["N", 0.6263, 0.8591, 0.3488], ["O", 0.5875, 0.9074, 0.8747], ["O", 0.8233, 0.9376, 0.6388], ["N", 0.8992, 0.5008, 0.3818], ["N", 0.0721, 0.8546, 0.8457], ["O", 0.443, 0.4666, 0.2225], ["O", 0.2305, 0.1746, 0.6192], ["N", 0.0052, 0.061, 0.7725], ["Hf", 0.2825, 0.8189, 0.1038], ["Hf", 0.9468, 0.7849, 0.9616], ["Hf", 0.3327, 0.2075, 0.7855], ["Si", 0.9148, 0.986, 0.2089], ["N", 0.0739, 0.6987, 0.0807], ["O", 0.0406, 0.2889, 0.2854], ["O", 0.6432, 0.0668, 0.7272], ["O", 0.6827, 0.4976, 0.256], ["N", 0.1315, 0.4685, 0.9841], ["O", 0.8766, 0.4141, 0.1575], ["Hf", 0.2053, 0.1086, 0.2025], ["Hf", 0.0396, 0.3625, 0.1139], ["N", 0.1496, 0.2601, 0.8333], ["O", 0.2381, 0.7587, 0.2619], ["Hf", 0.0763, 0.4354, 0.3834], ["Si", 0.5245, 0.3794, 0.5979], ["Si", 0.5277, 0.0066, 0.7894], ["Si", 0.0559, 0.9732, 0.4199], ["O", 0.3276, 0.9825, 0.1631], ["O", 0.9671, 0.8654, 0.4696], ["O", 0.2474, 0.0242, 0.8291], ["O", 0.9894, 0.3101, 0.5011]]}, "run_times": ["r²SCAN and HSE06 on the channel's crystal in our DFT code (8 atoms): 8 s on 16 vCPUs (Intel Xeon).", "melt, quench and vibrations of the glass with PET-MAD, 6 runs (110 atoms): 1,594 to 2,235 s each on 4 vCPUs (AMD EPYC).", "r²SCAN relaxation of the glass in our DFT code, 6 runs (110 atoms): 132 to 493 s each on 16 vCPUs (AMD EPYC, Intel Xeon).", "levels of the glass in our DFT code, once with HSE06 and twice with dielectric-dependent PBE0, 6 runs (110 atoms): 408 to 631 s each on 16 vCPUs (AMD EPYC, Intel Xeon).", "melt and quench of the insulator on the channel with PET-MAD, 10 runs (288 atoms): 636 to 1,786 s each on 16 vCPUs (AMD EPYC, Intel Xeon).", "r²SCAN relaxation of the stack in our DFT code, 10 runs (384 atoms): 231 to 625 s each on 16 vCPUs (AMD EPYC, Intel Xeon)."]}